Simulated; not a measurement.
{"fragment": "Al(N(CH3)2)(iPr-amd)", "formula": "AlC10H23N3", "abbreviations": {"iPr-amd": "N,N'-diisopropylacetamidinate, C8H17N2"}, "face": "η₂-CuAl(001)", "about": "Part of a network of reactions for the thermal atomic layer deposition of CuAl on itself. The slab was cut from the crystal at rev-vdW-DF2's lattice (a = 12.064, b = 4.085, c = 6.914 Å), and is 11.3 Å thick, with its lowest 70% of atoms held and Al and Cu outermost. That cell is monoclinic, with β = 124.9°. In rev-vdW-DF2 it had the lowest surface energy of 43 endings of 6 low-index faces that aren't polar, each in its smallest cell, at chemical potentials midway between those of the film's equilibria with its two neighbouring solids. In rev-vdW-DF2's tests of this slab with Cl, CO and an adatom, a finer k-mesh than the energies' moved an energy of adsorption by up to 0.02 eV (1.6%), a wider cell (where the site was the same) by 0.01 eV (1.1%), and more held layers by 0.05 eV (3.6%), where the percentages are of those energies' mean size. The film is taken to be this form of the crystal, though it may grow in another, or be amorphous.", "method": "Plane-wave PAW DFT. rev-vdW-DF2 made the structures and vibrations, from starts that learned potentials proposed, and r²SCAN+rVV10, optB88-vdW and RPBE are single points on those structures. optB88-vdW is close kin to rev-vdW-DF2, so their agreement shows little, and RPBE has no dispersion, so it binds large fragments too weakly. A star marks what is adsorbed. Each fragment is alone in its cell on a clean face, where a film that grows is crowded and rough. Energies are electronic, with no zero-point energy unless they say so. The slab is Al72Cu66, with its lowest 96 atoms held, in a cell of 1.48 nm² by 30 Å, with a dipole correction. Its k-mesh is 2×2 shifted for structures and 3×3 shifted for energies, which are extrapolated from a Gaussian smearing of 0.2 eV. Each energy had a search for lower electronic states. rev-vdW-DF2's also tested for a magnet, and the other methods have spin only where it found one. Free molecules and solids were relaxed in rev-vdW-DF2 too, in cells and meshes of their own, and each method has one cutoff for them and the slab. Atoms count as bonded within 1.22 times the sum of their covalent radii plus 0.1 Å, and hollows of different stacking aren't told apart. Wavenumbers are with the slab held still, so by the reduced mass the stretch of a bond to one of its atoms is too low, by up to about half where that atom is much the lighter.", "search": "The learned potential PET-MAD relaxed 112 starts, which were made by docking it at random sites. It then tried 96 changes to the lowest. Another learned potential relaxed 144 more starts. DFT relaxed 4 of the proposed structures.", "known_errors": ["Against 9 binding energies of H, O and small molecules on Ru, Rh and Ir, derived from measurements, the mean absolute error was 0.33 eV (29% of the mean size) in rev-vdW-DF2, 0.49 (43%) in r²SCAN+rVV10, 0.33 (29%) in optB88-vdW and 0.29 (25%) in RPBE. In rev-vdW-DF2, all of them were too strong. RPBE's error is mostly that of NH₃ and two alkanes, which it binds too weakly or not at all. In rev-vdW-DF2, 7 differences between them of over 0.2 eV (0.61 on average) were 25% off, and 100% had the right sign. So rev-vdW-DF2 missed our pass mark (0.2 eV and 25%, with differences under 50% off and 85% right in sign). Trends between faces are barely tested. No measured case had a halogen, a precursor or a large ligand, or was on Mo or a compound.", "In all 26 whole reactions that were checked against tabulated enthalpies (of metal halides, carbonyls and RuO₄), all four methods put the way from the gaseous precursor to the film too far uphill, by a mean 1.6 to 1.9 eV a molecule (47% to 57% of the mean size). Their spread doesn't show this error, and how it's shared among the steps is unknown.", "A random 75 early fragments were searched again, about three times as hard and from another seed. In rev-vdW-DF2 that found a state over 0.1 eV lower (3% of a mean formation energy) in 6 of them, by at most 0.8 eV. The larger ones among them had had about 50 to 65 starts on PET-MAD, where later ones have 112."], "first_starts_that_became_something_else_on_PET-MAD": {"Al(CH3CH(CH3)NCCH3)(CH3CH(CH3)N)(N(CH3)2)*": 1}, "formation_energy_eV": {"reaction": "Al(solid) + 10 CH4(g) + 3 NH3(g) → Al(N(CH3)2)(iPr-amd)* + 13 H2(g)", "rev-vdW-DF2": 5.37, "r²SCAN+rVV10": 6.31, "optB88-vdW": 4.89, "RPBE": 9.32, "range": "4.43 eV, 68% of their mean size (1.42 eV without RPBE)", "signs": "agree"}, "in_rev-vdW-DF2": {"bonded": "Al to 1 Al and 1 Cu; N to 1 Al", "bonds_to_the_slab_Å": {"Al1–Cu(s)": [2.35], "Al1–Al(s)": [2.86], "N33–Al(s)": [2.02]}, "own_bonds_Å": {"Al1–C6": 2.36, "C2–C6": 1.5, "Al1–N7": 1.96, "C6–N7": 1.34, "N7–C8": 1.46, "C8–C10": 1.53, "C8–C14": 1.53, "Al1–N18": 1.95, "C6–N18": 1.34, "N18–C19": 1.46, "C19–C21": 1.53, "C19–C25": 1.53, "Al1–N33": 1.98, "C29–N33": 1.48, "N33–C34": 1.48}, "bader_charge_e": 0.26, "bader_charges_e": {"Al1": 2.09, "C2": 0.02, "C6": 0.96, "N7": -1.34, "C8": 0.38, "C10": 0.01, "C14": 0.03, "N18": -1.35, "C19": 0.39, "C21": 0.02, "C25": 0.01, "C29": 0.29, "N33": -1.49, "C34": 0.3}, "work_function_eV": {"clean": 4.1, "with_it": 2.82}, "d_band_centre_of_the_bonded_atoms_when_clean_eV": -3.42, "largest_move_of_a_slab_atom_Å": 0.25, "poses_and_their_eV_above_it_on_the_structures_mesh": [["Al to 1 Al and 1 Cu; N to 1 Al", 0.0], ["Al to 2 Al and 1 Cu; N to 1 Al", 0.04]], "structure_Å": "Al1 0.00 0.00 2.29; C2 1.70 -0.51 5.71; H3 1.39 -1.43 6.22; H4 1.55 0.34 6.40; H5 2.78 -0.58 5.50; C6 0.94 -0.28 4.44; N7 0.16 -1.19 3.84; C8 0.07 -2.59 4.26; H9 -0.02 -2.62 5.36; C10 1.33 -3.37 3.86; H11 1.43 -3.40 2.76; H12 2.24 -2.91 4.27; H13 1.28 -4.41 4.22; C14 -1.18 -3.25 3.68; H15 -1.16 -3.21 2.58; H16 -1.22 -4.31 3.97; H17 -2.10 -2.76 4.03; N18 0.97 0.86 3.75; C19 1.89 1.96 4.05; H20 2.05 1.99 5.14; C21 1.28 3.30 3.64; H22 1.98 4.12 3.84; H23 1.05 3.31 2.56; H24 0.35 3.50 4.19; C25 3.24 1.73 3.36; H26 3.10 1.73 2.27; H27 3.95 2.54 3.60; H28 3.69 0.77 3.65; C29 -2.83 -0.27 2.60; H30 -3.85 0.05 2.34; H31 -2.63 -1.22 2.08; H32 -2.77 -0.46 3.68; N33 -1.83 0.74 2.19; C34 -2.09 1.98 2.96; H35 -1.97 1.79 4.05; H36 -3.12 2.34 2.78; H37 -1.40 2.77 2.65; Cu(s) 0.50 -0.40 0.03; Al(s) -1.65 1.07 0.21"}, "run_times": ["a search for a fragment's poses with the learned potential PET-MAD (175 atoms): 1,536 s on 16 vCPUs (AMD EPYC).", "relaxations with a learned potential, and not DFT (175 atoms): 21 s on one shared H100.", "rev-vdW-DF2 relaxation of a slab, 5 runs (138 to 175 atoms): 83 to 547 s each on 16 vCPUs (AMD EPYC, Intel Xeon).", "rev-vdW-DF2 single point on a slab, with a search for lower electronic states, 2 runs (138 atoms): 58 to 892 s each on 16 vCPUs (AMD EPYC, Intel Xeon).", "r²SCAN+rVV10 single point on a slab, with a search for lower electronic states, 2 runs (138 to 175 atoms): 311 to 354 s each on 16 vCPUs (AMD EPYC).", "optB88-vdW single point on a slab, with a search for lower electronic states, 2 runs (138 to 175 atoms): 235 to 238 s each on 16 vCPUs (Intel Xeon).", "RPBE single point on a slab, with a search for lower electronic states, 2 runs (138 to 175 atoms): 89 to 166 s each on 16 vCPUs (AMD EPYC, Intel Xeon).", "a run of the DFT code that needed more memory, 2 runs (175 atoms): 1,175 to 2,096 s each on 16 vCPUs (Intel Xeon).", "rev-vdW-DF2 single point on a slab, with a search for lower electronic states, 2 runs (175 atoms): 348 to 543 s each on 32 vCPUs (AMD EPYC).", "rev-vdW-DF2 force constants of an adsorbate by finite differences in the DFT code, 7 runs (175 atoms): 1,060 to 4,505 s each on 16 vCPUs (AMD EPYC, Intel Xeon)."]}